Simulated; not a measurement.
{"formula": "PtGeS", "space_group": "Pca2_1", "property": "dielectric response", "method": {"name": "r²SCAN perturbation theory, at 0 K", "program": "dft", "known_error": "In our tests against measurements, in r²SCAN, electronic permittivities over 5, in transition metals' compounds, were typically 16% too high (12 crystals), and static ones from 20 to 40 were 16% off (20, mostly measured at room temperature)."}, "notes": ["In our tests on crystals that have gaps under 1.5 eV and no Pb or Bi, the electronic permittivity was up to 40% off.", "The indices and the reflectance, at normal incidence, hold well below the gap and above the vibrations, and the polarisability is by Clausius and Mossotti's relation. A single permittivity is a mean over directions, and the single index and the reflectance follow from the mean electronic permittivity. The principal indices are listed lowest first, and the birefringence is their spread.", "Tensors have x along a and y in the plane of a and b, and a Born tensor is that of the atom at its site's listed position, with a row for each direction of the field.", "The listed frequencies are harmonic, at Γ and transverse, with each degenerate set given once. Stability away from Γ wasn't calculated.", "The static permittivity is for a cell that keeps its shape, so it leaves out any part from a piezoelectric strain.", "The values leave out spin–orbit coupling."], "caution": "Some of these results are doubtful; see the notes after them.", "structure": {"cell": {"a": 5.896, "b": 5.936, "c": 5.868}, "sites": [["Pt", "4a", 0.003, 0.2498, 0], ["Ge", "4a", 0.1132, 0.1317, 0.3864], ["S", "4a", 0.1136, 0.637, 0.1109]], "relaxed_in": "r²SCAN", "starting_structure": "a calculated one from the Materials Project"}, "values": {"static_permittivity": 20.7, "electronic_permittivity": 15.8, "ionic_permittivity": 4.94, "refractive_index": 3.97, "principal_refractive_indices": [3.933, 3.981, 4.01], "birefringence": 0.078, "reflectance_below_the_gap": 0.358, "electronic_polarisability_Å3_per_formula_unit": 10.2, "static_permittivity_tensor": [[21.0, 0, 0], [0, 18.9, 0], [0, 0, 22.3]], "electronic_permittivity_tensor": [[15.8, 0, 0], [0, 15.5, 0], [0, 0, 16.1]], "born_charges_e": [{"site": "Pt", "mean": -2.16, "tensor": [[-2.16, -0.31, 0.49], [-0.44, -2.17, 0.42], [0.44, 0.62, -2.13]]}, {"site": "Ge", "mean": 3.47, "tensor": [[3.5, 0.09, -0.31], [-0.25, 3.33, 0.26], [-0.09, 0.07, 3.59]]}, {"site": "S", "mean": -1.32, "tensor": [[-1.34, -0.54, 0.19], [-0.29, -1.16, -0.19], [0.39, -0.53, -1.46]]}], "infrared_active_frequencies_cm-1": [110, 111, 113, 148, 149, 150, 193, 198, 199, 224, 231, 232, 233, 264, 270, 284, 292, 296, 296, 316, 320, 342, 358, 364], "permittivity_that_each_adds": [0.3, 0.16, 0.2, 0.01, 0.01, 0.01, 0.42, 0.27, 0.42, 1.01, 0.24, 0.02, 0.91, 0.07, 0.46, 0.03, 0.07, 0.04, 0.03, 0.14, 0.03, 0.02, 0.06, 0.01], "other_optical_frequencies_cm-1": [110, 117, 119, 190, 237, 266, 299, 319, 360], "highest_polar_longitudinal_frequency_cm-1": 364}, "ground_state": {"method": "r²SCAN", "program": "dft", "energy_above_hull_meV_per_atom": 0, "magnetic_order": "none"}, "notes_on_the_results": {"notes": ["The k-mesh may be coarse for the vibrations. It wasn't refined further, since a small error in their forces would change the static permittivity by under 4%.", "Of the 4.94 that the ions add to the mean permittivity, 1.01 comes from the vibration at 224 cm⁻¹ (kinetic energy 79% Ge, 11% Pt and 10% S), 0.91 from that at 233 cm⁻¹ (81% Ge and 12% Pt) and 0.46 from that at 270 cm⁻¹ (74% Ge and 24% Pt). The lowest vibration that adds 0.1 or more is at 110 cm⁻¹ (75% Pt and 20% Ge), and adds 0.30. The polar vibrations' mean frequency, weighted by what each adds and taken over inverse squares, is 190 cm⁻¹.", "The lowest optical vibration's kinetic energy is 75% Pt and 20% Ge, and the highest one's 91% S.", "The remaining notes are on the crystal's structure and ground state.", "At its size, the gap in r²SCAN is typically 20 to 40% too narrow, by our tests, and can be under half the real one."]}, "run_times": {"this_property": ["r²SCAN DFPT Γ-point phonons, permittivity and Born charges with their ground state (12 atoms, 96 k-points, further k-points of its own for the field's response): 83 s on 16 vCPUs (AMD EPYC)."]}}